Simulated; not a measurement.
{"formula": "Ba2HgBr6", "space_group": "P2_1/c", "property": "electric field gradients and quadrupole couplings", "method": {"name": "r²SCAN+rVV10", "program": "dft", "known_error": "These runs use's own PAW data, which differ from the ground state's."}, "notes": ["The gradients are for atoms at rest. Vzz is the tensor's principal value of largest size. A coupling is the size of eQVzz/h, for the isotope's tabulated quadrupole moment Q (Stone, IAEA, INDC(NDS)-0833, 2021). A site's number counts its element's sites in the structure's order.", "Spin–orbit coupling is left out, which can move the gradients at and beside Hg. In our tests it moved some heavy elements' by next to nothing, and Bi's in Bi₂Se₃ by over half.", "We haven't compared a gradient at Hg with measurement, so the known error doesn't cover it.", "The remaining notes are on the crystal's structure and ground state.", "The gap of a halide in r²SCAN+rVV10 is typically 25 to 35% too narrow, by our tests."], "caution": "Some of these results are doubtful; see the notes after them.", "values": {"sites": {"Ba": {"Vzz_1e21_V_per_m2": 4.75, "asymmetry": 0.27, "isotope": "137Ba", "quadrupole_coupling_size_MHz": 27.1, "highest_NQR_line_MHz": 13.7}, "Hg": {"Vzz_1e21_V_per_m2": -22.2, "asymmetry": 0.57, "Vzz_axis": "towards a neighbouring Br", "isotope": "201Hg", "quadrupole_coupling_size_MHz": 207, "highest_NQR_line_MHz": 109}, "Br1": {"Vzz_1e21_V_per_m2": 25.4, "asymmetry": 0.24, "isotope": "79Br", "quadrupole_coupling_size_MHz": 190, "highest_NQR_line_MHz": 95.8}, "Br2": {"Vzz_1e21_V_per_m2": -12.1, "asymmetry": 0.84, "isotope": "79Br", "quadrupole_coupling_size_MHz": 90.4, "highest_NQR_line_MHz": 50.3}, "Br3": {"Vzz_1e21_V_per_m2": 8.62, "asymmetry": 0.47, "isotope": "79Br", "quadrupole_coupling_size_MHz": 64.3, "highest_NQR_line_MHz": 33.3}}}, "structure": {"cell": {"a": 6.928, "b": 8.605, "c": 11.965, "beta": 123.88}, "sites": [["Ba", "4e", 0.2993, 0.1148, 0.7443], ["Hg", "2a", 0, 0, 0], ["Br", "4e", 0.1589, 0.0207, 0.2582], ["Br", "4e", 0.2067, 0.6848, 0.0516], ["Br", "4e", 0.4029, 0.1721, 0.0534]], "relaxed_in": "r²SCAN+rVV10", "starting_structure": "a calculated one from the Alexandria database"}, "ground_state": {"method": "r²SCAN+rVV10", "program": "dft", "energy_above_hull_meV_per_atom": 14, "magnetic_order": "none"}, "notes_on_the_results": {"notes": ["Where the asymmetry is near 1, Vzz's sign and axis say little."]}, "run_times": {"this_property": ["r²SCAN+rVV10 single point with electric field gradients (18 atoms, 72 k-points): 68 s on 4 vCPUs (Intel Xeon)."]}}